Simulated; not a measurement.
{"formula": "CaNiGa", "space_group": "P4/nmm", "property": "optical response and colour of a metal", "method": {"name": "r²SCAN", "program": "dft", "known_error": "In our tests on 21 metals, its reflectance near 633 nm missed the measured one by 4 percentage points in the median, but by 19 to 28 in copper, TiN and AuAl₂, and in an earlier test by 38 in VN."}, "notes": ["The spectrum is that of independent particles, without local fields or spin–orbit coupling. The free electrons' damping isn't calculated, but taken as 0.1 eV. The transitions between bands are smeared by 0.1 eV, and their lifetimes, which would smooth peaks and dips, are left out.", "A reflectance is a flat surface's at normal incidence, and the colour is that of its mirror reflection in daylight. They and ε are means over polarisations. The film is free-standing and has that mean ε, and the sunlight is AM1.5G. The sphere is far smaller than the wavelength, and a value for a range is a mean over photon energy. The dip is the lowest clear local minimum from 390 to 750 nm, and its place is only rough.", "The lowest plasmon is taken as the first energy at which ε₁ rises through zero with an ε₂ under 2, or under 5 if that zero is sharp. The strongest peak of energy loss can lie far higher. Over 8 eV ε₁ often grazes zero, so the plasmon can be many eV wide, and another zero could have counted. Its energy hasn't been tested against measurement."], "values": {"unscreened_plasma_energy_of_free_electrons_eV": 4.31, "least_unscreened_plasma_energy_over_polarisations_eV": 2.89, "polarisation_of_plasmon_and_onset": "across c", "lowest_plasmon_eV": 12.89, "interband_onset_eV": null, "reflectance_percent": {"450 nm": 48, "550 nm": 49, "633 nm": 54, "650 nm": 56}, "permittivity_at_633_nm": {"ε1": -4.6, "ε2": 11}, "dip_in_reflectance": {"wavelength_nm": 480, "reflectance_percent": 45}, "interband_ε2": {"0.5 eV": 41, "0.75 eV": 26, "1 eV": 27, "1.25 eV": 17, "1.5 eV": 16, "2 eV": 11, "3 eV": 7.0, "5 eV": 4.4}, "plasmonic_quality_−ε1/ε2_at_633_nm": 0.41, "colour_CIELAB": {"L*": 76, "a*": 4, "b*": 2, "C*": 5}, "sunlight_absorbed_by_an_opaque_piece_percent": 41, "daylight_through_a_10_nm_film_percent": 39, "width_of_hyperbolic_range_eV": 0.0, "absorption_of_a_small_sphere_in_water_um2_per_um3": {"400 to 700 nm": 26, "700 to 1350 nm": 7.2}, "mean_interband_ε2_from_800_to_2500_nm": 23}, "structure": {"origin_choice": 2, "cell": {"a": 4.221, "c": 6.682}, "sites": [["Ca", "2c", 0.25, 0.25, 0.3158], ["Ni", "2a", 0.75, 0.25, 0], ["Ga", "2c", 0.25, 0.25, 0.8253]], "relaxed_in": "r²SCAN", "starting_structure": "a calculated one from the Alexandria database"}, "ground_state": {"method": "r²SCAN", "program": "dft", "energy_above_hull_meV_per_atom": 26, "magnetic_order": "none"}, "notes_on_the_results": {"notes": ["The free electrons' plasma energy is 4.31 eV (4.9 across c and 2.9 along c). The plasmon is given for light polarised across c, where the crystal conducts best. That polarisation's ε₁ first rises through zero at 4.09 eV, but with an ε₂ of 4.1 that is too damped to count as a plasmon. With such a loss a zero counts only if its width is under a fifth of its energy, and this one's width is more than that energy. The lowest zero that is sharp, or has little loss, is the plasmon at 12.89 eV.", "Up to 8 eV, the mean ε₂ of the transitions between bands has a local peak of 4.9 at 6.3 eV. For light polarised across c, the ε₂ of the transitions between bands is already over 1 at 0.3 eV, the lowest energy that is looked at, so no onset is given. A clear window, in which it stays under 1 just above the plasmon, is looked for only where the plasmon lies under 5 eV.", "Between 0.5 and 5 eV, a small sphere of it in water absorbs with its most prominent peak at 3.72 eV, where its cross-section for each volume is 67 μm² per μm³ and ε is −1.7 + 3.8i for the polarisation that absorbs most. The sphere's plasmon needs ε₁ near −3.5 and a small ε₂.", "From 2.48 eV to 4.08 eV, ε₁ is negative for one polarisation and positive for another, and that is the widest of several such stretches. But to count as hyperbolic it has to be larger in size than ε₂ in both, and no such range is 0.05 eV wide. Within that stretch it comes nearest at 2.73 eV, where ε is −5.4 + 9.9i across c and 3.5 + 6.5i along c."]}, "run_times": {"this_property": ["r²SCAN single point with independent-particle optics (6 atoms, 500 k-points, 99 bands, k·p interpolation between the k-points): 70 s on 4 vCPUs (AMD EPYC)."]}}